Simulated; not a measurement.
{"formula": "SrHCl", "space_group": "P4/nmm", "property": "elastic stiffness", "method": {"name": "r²SCAN, from the stresses under strains of about 1% with the atoms relaxed, at 0 K", "program": "dft", "known_error": "In our tests of r²SCAN on semiconductors and insulators without moments, the bulk modulus was typically 6% from the measured one (167 crystals), and the shear modulus 4%, mostly too high (57)."}, "notes": ["The constants are the independent ones, in Voigt's notation, with x along a and y in the plane of a and b.", "The first three moduli are a polycrystal's, as Hill's means of Reuss's and Voigt's bounds, and they give the sound speeds and the Debye temperature. The hydrostatic bulk modulus is a single crystal's, in the limit of zero pressure. The minimum conductivity is Cahill's estimate of what vibrations alone would carry in the same solid fully disordered, at high temperature, and isn't the crystal's.", "An elastically stable crystal can still have unstable vibrations.", "The remaining notes are on the crystal's structure and ground state.", "The gap in r²SCAN is typically 20 to 30% too narrow, by our tests."], "structure": {"origin_choice": 2, "cell": {"a": 4.103, "c": 6.979}, "sites": [["Sr", "2c", 0.25, 0.25, 0.202], ["H", "2a", 0.75, 0.25, 0], ["Cl", "2c", 0.25, 0.25, 0.6489]], "relaxed_in": "r²SCAN", "starting_structure": "a measured one from the Crystallography Open Database"}, "values": {"bulk_modulus_GPa": 42.6, "shear_modulus_GPa": 26.2, "young_modulus_GPa": 65.2, "poisson_ratio": 0.24, "elastically_stable": true, "elastic_constants_GPa": {"C11": 80.9, "C12": 21.9, "C13": 29.7, "C33": 60.5, "C44": 28.5, "C66": 30.0}, "density_g_per_cm3": 3.51, "hydrostatic_bulk_modulus_GPa": 42.4, "bulk_modulus_bounds_GPa": [42.4, 42.8], "shear_modulus_bounds_GPa": [25.6, 26.8], "universal_anisotropy_index": 0.24, "bulk_over_shear_modulus": 1.63, "young_moduli_along_x_y_z_GPa": [65.5, 65.5, 43.3], "linear_compressibilities_along_x_y_z_per_TPa": [6.91, 6.91, 9.74], "longitudinal_sound_speed_km_per_s": 4.7, "transverse_sound_speed_km_per_s": 2.73, "mean_sound_speed_km_per_s": 3.03, "debye_temperature_K": 335, "minimum_lattice_thermal_conductivity_W_per_m_K": 0.78}, "measured": ["Measured: density 3.52 g/cm³ (PbFCl type).", "Measured: density 3.48 g/cm³ (PbClF type, 298 K)."], "ground_state": {"method": "r²SCAN", "program": "dft", "energy_above_hull_meV_per_atom": 0, "magnetic_order": "none"}, "run_times": {"this_property": ["r²SCAN relaxation in a fixed cell for the elastic constants, 4 runs (6 atoms, 150 k-points): from 9 s to 13 s (both of those: 4 steps) on 4 vCPUs (AMD EPYC), summing to 40 s."]}}